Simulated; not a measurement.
{"formula": "Zr2Mn3Si", "space_group": "P6_3/mmc", "property": "plasma frequency and Fermi velocity", "method": {"name": "r²SCAN", "program": "The DFT code and BoltzTraP2 26.3.1", "known_error": "In our tests on 28 metals, its plasma frequencies missed the measured ones by 13% in the median and were mostly too high, most of all in the magnets Fe and FeSn, at 1.7 and 2.6 times the measured."}, "notes": ["BoltzTraP2 interpolated the bands from 660 irreducible k-points. The sums over the Fermi surface are at 300 K, without spin–orbit coupling, averaged over magnetic domains. The plasma frequency is Drude's, unscreened. All electrons are taken to have one mean free path λ, which isn't calculated. Correlations that make electrons heavier are left out.", "These are the figures of the magnetic order that is given, and can change much with that order.", "The remaining notes are on the crystal's structure and ground state.", "r²SCAN can give a metal moments that are too large, or that the real one lacks, and can choose the wrong order.", "r²SCAN's large moments on Mn made several metals' volumes over 5% too large in our tests."], "caution": "The crystal's structure or ground state is in some doubt; see the notes after the results.", "values": {"plasma_frequency_eV": 1.56, "rms_fermi_velocity_1e5_m_per_s": 1.61, "resistivity_times_mean_free_path_1e-16_ohm_m2": 35.7, "lowest_plasma_frequency_eV": 1.38, "highest_plasma_frequency_eV": 1.85, "resistivity_times_mean_free_path_along_best_axis_1e-16_ohm_m2": 26.7, "resistivity_times_mean_free_path_along_worst_axis_1e-16_ohm_m2": 43.0}, "structure": {"cell": {"a": 5.235, "c": 8.217}, "sites": [["Zr", "4f", "1/3", "2/3", 0.055], ["Mn", "6h", 0.8309, 0.6618, 0.25], ["Si", "2a", 0, 0, 0]], "relaxed_in": "r²SCAN", "starting_structure": "a calculated one from the Open Quantum Materials Database"}, "ground_state": {"method": "r²SCAN", "program": "dft", "energy_above_hull_meV_per_atom": 68, "magnetic_order": "antiferromagnetic", "kind_of_order_is_decided_in_this_method": false}, "notes_on_the_results": {"notes": ["The plasma frequency is 1.38 eV in the ab plane and 1.85 along c, with a root mean square of 1.56. On their own k-mesh, these sums have 0.58 states per eV and atom at the Fermi level.", "The resistivity times λ is 43.0 × 10⁻¹⁶ Ω m² in the ab plane and 26.7 along c, with a harmonic mean of 35.7.", "The remaining notes are on the crystal's structure and ground state.", "The magnetic order is undecided, since the lowest states are too close to rank with confidence.", "In its magnetic order, a distortion strains the crystal by up to 0.5% and shifts atoms by up to 0.04 Å, which is averaged out in the structure that is given."]}, "run_times": {"this_property": ["r²SCAN single point with band energies, 8 runs (24 atoms, 300 k-points, spin-polarised): from 61 s (bands at 48 k-points) to 3.1 min (bands at 320 k-points) on 16 vCPUs (AMD EPYC), summing to 18 min.", "BoltzTraP2, band interpolation and Boltzmann transport, 4 runs (24 atoms): from 5 s (28 bands, 48 irreducible k-points) to 13 s (28 bands, 660 irreducible k-points) on 4 vCPUs (Intel Xeon), summing to 31 s.", "Together these used 4.8 vCPU-hours."]}}